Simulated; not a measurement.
{"formula": "Sn2TeSe3", "space_group": "Pm", "property": "spin–orbit splittings at the band edges", "method": {"name": "r²SCAN with spin–orbit coupling", "program": "dft", "known_error": "In our tests on 11 semiconductors with no atom heavier than tellurium, r²SCAN's split-off energies were typically 5% under the measured ones (in Carrier and Wei, arXiv:cond-mat/0403409), while its gaps are usually too narrow, and its spin splittings have had only one test against measurement (Sakano et al., arXiv:1205.3005)."}, "notes": ["The bands, and so the gap, were made self-consistent with spin–orbit coupling, with no atom moved.", "Coordinates of k are in the reciprocal axes of the conventional cell."], "caution": "Some of these results are doubtful; see the notes after them.", "structure": {"cell": {"a": 6.366, "b": 3.909, "c": 6.744, "beta": 90.17}, "sites": [["Sn", "1a", 0, 0, 0], ["Sn", "1b", 0.0086, 0.5, 0.5063], ["Te", "1a", 0.7233, 0, 0.3393], ["Se", "1a", 0.2522, 0, 0.6741], ["Se", "1b", 0.2475, 0.5, 0.1677], ["Se", "1b", 0.7596, 0.5, 0.832]], "relaxed_in": "r²SCAN+rVV10", "starting_structure": "a calculated one from the Open Quantum Materials Database"}, "values": {"r²SCAN_gap_without_the_coupling_eV": 0.13, "r²SCAN_gap_with_the_coupling_eV": 0.1, "valence_top_at": "near k = (0.04, 0, 0.42)", "conduction_bottom_at": "near k = (0.33, 0.5, 0.48)", "valence_spin_splitting_meV": 15, "valence_spin_splitting_coefficient_α_eV_Å": 0.64, "conduction_spin_splitting_meV": 20}, "ground_state": {"method": "r²SCAN+rVV10", "program": "dft", "energy_above_hull_meV_per_atom": 31, "magnetic_order": "none"}, "notes_on_the_results": {"notes": ["r²SCAN's gap with the coupling, 0.10 eV, is well under HSE06's with spin–orbit coupling, 0.35, which can make the spin splittings many times too large.", "Without the coupling, neither edge is a threefold level that lies clear of the other bands, so no split-off energy is given.", "Spins at the valence edge: the band's two branches lie 15 meV apart. The edge lies 0.088 Å⁻¹ from the zone-boundary point k = (0, 0, 0.5), where time reversal makes them meet, and 5.0 meV higher than the band there. Near that point they part by 2αk, with a linear coefficient α of 0.64 eV Å along [0 1 0], 0.09 roughly along [1 0 −2], and next to nothing at right angles to both. The edge's offset is partly in a direction with less splitting, and parts the levels only as 0.012 Å⁻¹ would at the largest α. The spins keep mostly to one axis, roughly along [0 0 1]. Their component along it makes up 99% of their squared length, with each direction of k weighted by its splitting squared. Rashba's pattern makes up 40% of the spins' squared length, with the same weights.", "Spins at the conduction edge: the band's two branches lie 20 meV apart. The edge lies 0.166 Å⁻¹ from the zone-boundary point k = (0.5, 0.5, −0.5), where time reversal makes them meet, and 86 meV lower than the band there. That is more than the splitting, so the edge has been moved by something else, and no linear coefficient describes it. Close to that point the band's branches part by 2αk, with α of 0.15 eV Å along [0 1 0], 0.07 roughly along [3 0 2], and next to nothing at right angles to both, which doesn't count as the edge's.", "The remaining notes are on the crystal's structure and ground state.", "In r²SCAN+rVV10, a gap as narrow as this crystal's is often half the real one, or less."]}, "run_times": {"this_property": ["r²SCAN single point, 2 runs (6 atoms): 14 s (54 k-points) and 23 s (216 k-points) on 4 vCPUs (AMD EPYC).", "r²SCAN single point with band energies (6 atoms, 144 k-points, bands at 214 k-points): 12 s on 16 vCPUs (AMD EPYC).", "r²SCAN single point with band energies, 2 runs (6 atoms, 144 k-points): 21 s (bands at 22 k-points) and 24 s (bands at 38 k-points) on 4 vCPUs (AMD EPYC).", "r²SCAN+SOC single point with band energies (6 atoms, 90 k-points, with a search for the band edges over many further k-points): 28 s on 16 vCPUs (AMD EPYC).", "Together these used 16 vCPU-minutes."]}}